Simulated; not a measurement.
{"formula": "LiCa3RuO6", "space_group": "R-3c", "property": "Mössbauer parameters", "of": {"nucleus": "99Ru"}, "method": {"name": "r²SCAN", "program": "dft", "known_error": "In our tests its isomer shifts missed 11 measured ones by 0.06 mm/s on average, of a range of 1.9."}, "notes": ["The parameters are for atoms at rest. Velocities are for the γ ray of 89.4 keV. The coupling is eQVzz, for the excited level's tabulated quadrupole moment Q of +231 mb (Stone, IAEA, INDC(NDS)-0833, 2021).", "The hyperfine field rests on the calculated magnetic order, leaves out its orbital and dipolar parts, which can be as large, and isn't given as a value. In our tests on two oxides, with parallel spins, it was 0.9 and 2.9 times the measured one.", "The isomer shift is against Ru metal, from the density at the nucleus by a straight line that is fitted to the measured shifts of 11 sites. Four of those are complex ions, which we calculated in salts of our own choice. We haven't compared this nucleus's calculated couplings with measured ones.", "The gradients are those of the magnetic state, whose order, uneven filling of the orbitals or slight distortion can give a site a gradient or an asymmetry that the structure's symmetry forbids.", "The gradient at Ru depends on how its open d shell is filled, which spin–orbit coupling, left out here, can change. In our tests on four salts of Fe with nearly degenerate d orbitals, the splittings were mostly 1.6 to 3 times too large.", "The remaining notes are on the crystal's structure and ground state.", "r²SCAN can choose the wrong magnetic order, or give one to a crystal that really has none."], "caution": "The crystal's structure or ground state is in some doubt; see the notes after the results.", "values": {"sites": {"Ru": {"isomer_shift_mm_per_s": 0.12, "quadrupole_coupling_mm_per_s": -0.03, "Vzz_1e21_V_per_m2": -0.34, "asymmetry": 0, "Vzz_axis": "along c", "contact_hyperfine_field_T": null}}}, "structure": {"cell": {"a": 9.213, "c": 10.705}, "sites": [["Li", "6a", 0, 0, 0.25], ["Ca", "18e", 0.3567, 0, 0.25], ["Ru", "6b", 0, 0, 0], ["O", "36f", 0.0281, 0.1842, 0.3939]], "relaxed_in": "r²SCAN", "starting_structure": "a calculated one from the Materials Project"}, "ground_state": {"method": "r²SCAN", "program": "dft", "energy_above_hull_meV_per_atom": 0, "magnetic_order": "antiferromagnetic"}, "notes_on_the_results": {"notes": ["At Ru the calculation gives a contact hyperfine field of size 47.7 T.", "By Löwdin's projections, Ru's d orbitals hold 6.02 electrons, and dxy + dx²−y² − (dxz + dyz)/2 − dz² is +0.01, with z along the axis of Vzz. These counts move charge from anions to cations, so they compare only between sites with like neighbours, and to about 0.03 electron. A positive imbalance makes Vzz more positive, but uneven p orbitals, which aren't counted, often outweigh it.", "The remaining notes are on the crystal's structure and ground state.", "Without a U, the gap in r²SCAN of a compound with moments on an open d shell can be several times too narrow.", "The ground state leaves out spin–orbit coupling, which is strong on Ru, and can change or remove the moments, and with them the order and any gap."]}, "run_times": {"this_property": ["r²SCAN single point with electric field gradients (22 atoms, 175 k-points, spin-polarised): 18 s on 16 vCPUs (AMD EPYC).", "r²SCAN single point (22 atoms, 175 k-points, spin-polarised): 24 s on 16 vCPUs (AMD EPYC).", "Together these used 11 vCPU-minutes."]}}